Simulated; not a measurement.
{"formula": "V3Ir2Pt", "space_group": "P4/mmm", "property": "surface energy and work function", "of": {"face": "(0 0 1)", "terminations": ["V, with Ir at 1.82 Å, V at 3.64 Å and Ir at 5.47 Å beneath it as cut", "Pt, with V at 1.94 Å beneath it as cut"]}, "method": {"name": "r²SCAN on a slab", "program": "dft", "known_error": "In our r²SCAN tests on four faces of Fe and Ni, work functions were 0.25 to 1.0 eV too low, and Fe's mean surface energy matched measurement; other magnets' are untested."}, "notes": ["The slab was started in the crystal's magnetic order, and no other was tried at the face.", "The surface stress is rough: in our test on one face of a metal, it went from 0.8 to 1.9 N/m with the mesh and the thickness.", "The moments are sizes, for each element's outermost atoms, however deep those lie. Each is within a sphere whose radius is about 0.4 of its atom's shortest bond, so a change in that bond at the face changes the value by that alone.", "The cut breaks 53.8 V–Pt (2.73 Å) bonds per nm², for the two new faces together.", "The slab's two sides differ, so its energy and stress are their means, and any pair of numbers is in the order of the terminations.", "The slab is bare and stoichiometric. A learned potential (PET-OMat) chose its cut and starting positions, from which r²SCAN relaxed it, with its middle held. A reconstruction may have been missed, and no other thickness was tried.", "The values leave out spin–orbit coupling."], "caution": "The crystal's structure or ground state is in some doubt; see the notes after the results.", "values": {"mean_surface_energy_J_per_m2": 2.68, "work_function_eV": [4.42, 4.68], "mean_tensile_surface_stress_averaged_over_directions_N_per_m": 0.2, "outer_atoms_move_out_from_slab_middle_A": [{"V": -0.02}, {"Pt": -0.14}], "moment_within_spheres_of_topmost_atoms_μB": [{"V": 1.46}, {"V": 0.69}], "their_moment_within_spheres_in_the_crystal_μB": [{"V": 0.6}, {"V": 0.6}]}, "structure": {"cell": {"a": 2.727, "c": 11.166}, "sites": [["V", "1a", 0, 0, 0], ["V", "2g", 0, 0, 0.3263], ["Ir", "2h", 0.5, 0.5, 0.1637], ["Pt", "1d", 0.5, 0.5, 0.5]], "relaxed_in": "r²SCAN", "starting_structure": "a calculated one from the Alexandria database", "slab": {"atoms": 12, "thickness_A": 11.2, "surface_cell": {"a": 3.86, "b": 3.86, "gamma": 90.0}}}, "ground_state": {"method": "r²SCAN", "program": "dft", "energy_above_hull_meV_per_atom": 46, "magnetic_order": "antiferromagnetic"}, "notes_on_the_results": {"notes": ["Another cut of this face gives 2.51 J/m².", "The remaining notes are on the crystal's structure and ground state.", "DFT often gives a metal weak moments that the real one lacks, so this one's may not be real."]}, "run_times": {"this_property": ["The learned potential PET-OMat, first guess at the structure, which DFT may not use (12 atoms): 9 s on 4 vCPUs (AMD EPYC).", "The learned potential PET-OMat, screening and relaxations of candidate slabs, 3 runs (at most 96 atoms): from 23 s (1 face) to 1.9 min (11 faces) on 16 vCPUs, summing to 2.9 min.", "r²SCAN relaxation in a fixed cell, 4 runs (spin-polarised, cell with vacuum): from 28 s (24 atoms, 49 k-points, 5 steps) to 21 min (60 atoms, 21 k-points, 16 steps) on 16 vCPUs, summing to 31 min.", "r²SCAN single point, 8 runs (spin-polarised): from 40 s (12 atoms, 1,350 k-points) to 13 min (48 atoms, 50 k-points, cell with vacuum) on 16 vCPUs, summing to 30 min.", "Together these used 17 vCPU-hours.", "These runs were for 4 cuts of its faces together."]}}